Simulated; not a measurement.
{"formula": "LiBa4Pa3S12", "space_group": "Im-3m", "property": "electric field gradients and quadrupole couplings", "method": {"name": "r²SCAN+rVV10", "program": "dft", "known_error": "In our tests on 74 crystals, 83 quadrupole couplings of various elements lay typically 10% from the measured ones, and within 25% four times in five, though small ones can be far off."}, "notes": ["The gradients are for atoms at rest. Vzz is the tensor's principal value of largest size. A coupling is the size of eQVzz/h, for the isotope's tabulated quadrupole moment Q (Stone, IAEA, INDC(NDS)-0833, 2021). A site's number counts its element's sites in the structure's order. The gradients are calculated with harder PAW data than usual, which can change the gradients at elements other than Pa by about a tenth.", "Spin–orbit coupling is left out, which can move the gradients at and beside Pa. In our tests it moved some heavy elements' by next to nothing, and Bi's in Bi₂Se₃ by over half.", "The remaining notes are on the crystal's structure and ground state.", "Few compounds of Pa have been made, so a missing competing phase is likelier than usual.", "The gap in r²SCAN+rVV10 is typically 20 to 30% too narrow, by our tests.", "With spin–orbit coupling a gap in r²SCAN+rVV10 is usually too narrow, so it needn't be nearer the real one than the gap without."], "structure": {"cell": {"a": 10.348}, "sites": [["Li", "2a", 0, 0, 0], ["Ba", "8c", 0.25, 0.25, 0.25], ["Pa", "6b", 0, 0.5, 0.5], ["S", "12d", 0.25, 0, 0.5], ["S", "12e", 0.2536, 0, 0]], "relaxed_in": "r²SCAN+rVV10", "starting_structure": "a calculated one from the Alexandria database"}, "values": {"sites": {"Li": {"Vzz_1e21_V_per_m2": 0.0}, "Ba": {"Vzz_1e21_V_per_m2": -2.16, "asymmetry": 0.0, "isotope": "137Ba", "quadrupole_coupling_size_MHz": 12.3, "highest_NQR_line_MHz": 6.15}, "Pa": {"Vzz_1e21_V_per_m2": -12.0, "asymmetry": 0.0, "Vzz_axis": "along ⟨100⟩ (towards a neighbouring S)"}, "S1": {"Vzz_1e21_V_per_m2": -3.17, "asymmetry": 0.0, "isotope": "33S", "quadrupole_coupling_size_MHz": 5.32, "highest_NQR_line_MHz": 2.66}, "S2": {"Vzz_1e21_V_per_m2": -4.78, "asymmetry": 0.0, "isotope": "33S", "quadrupole_coupling_size_MHz": 8.03, "highest_NQR_line_MHz": 4.01}}}, "ground_state": {"method": "r²SCAN+rVV10", "program": "dft", "energy_above_hull_meV_per_atom": 55, "magnetic_order": "none"}, "notes_on_the_results": {"notes": ["Among the atoms of Pa, Vzz lies along 3 different directions."]}, "run_times": {"this_property": ["r²SCAN+rVV10 single point with electric field gradients (20 atoms, 5×5×5 k-mesh, 800 eV cutoff): 61 s on 16 vCPUs (Intel Xeon)."]}}